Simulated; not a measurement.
{"formula": "BaVO2(SeO3)F", "space_group": "Pbca", "property": "surface energy and band edges", "of": {"face": "(1 0 0)", "termination": "O (out of BaO), with Se at 0.38 Å, O at 0.90 Å, 2 O at 1.88 Å, Ba (out of BaO) at 1.99 Å, F at 2.33 Å, V at 2.49 Å, O at 2.79 Å, O at 3.44 Å, V at 3.74 Å, F at 3.90 Å and BaO at 4.22 Å beneath it as cut"}, "method": {"name": "r²SCAN on a slab, with HSE06 for the band edges that are marked so", "program": "dft", "known_error": "In our tests on ten faces, ionisation energies were on average 0.4 eV off in HSE06 and 0.8 in r²SCAN, and up to 1.1 and 1.7 too low (MgO), and seven faces' affinities 0.3 and 0.4 eV off on average, and up to 0.9 and 1.2; the surface energy is untested."}, "notes": ["The cut isn't flat, but goes round some atoms.", "The cut breaks 9.0 Ba–O (2.76 to 2.82 Å) and 3.0 Ba–F (2.70 Å) bonds per nm², for the two new faces together.", "The slab is bare and stoichiometric. A learned potential (PET-OMat) chose its cut and starting positions, from which r²SCAN relaxed it, with its middle held. A reconstruction may have been missed.", "The remaining notes are on the crystal's structure and ground state.", "In our tests on thirteen oxides of pentavalent V, the gap in r²SCAN was from 13% narrower than the measured one to 30% wider, and more often wider."], "values": {"surface_energy_J_per_m2": 0.43, "ionisation_energy_eV": 7.2, "electron_affinity_eV": 3.86, "ionisation_energy_hse06_eV": 7.93, "electron_affinity_hse06_eV": 3.35, "gap_at_face_eV": 3.34, "tensile_surface_stress_averaged_over_directions_N_per_m": 0.3, "outer_atoms_move_out_from_slab_middle_A": {"O": -0.21}}, "structure": {"cell": {"a": 8.394, "b": 13.133, "c": 10.134}, "sites": [["Ba", "8c", 0.1344, 0.187, 0.2324], ["V", "8c", 0.074, 0.5961, 0.9482], ["Se", "8c", 0.1748, 0.5805, 0.544], ["O", "8c", 0.0385, 0.0152, 0.3764], ["O", "8c", 0.129, 0.6026, 0.3878], ["O", "8c", 0.1451, 0.1467, 0.559], ["O", "8c", 0.1484, 0.6694, 0.8339], ["O", "8c", 0.2365, 0.046, 0.042], ["F", "8c", 0.0938, 0.7028, 0.0914]], "relaxed_in": "r²SCAN", "starting_structure": "a measured one from the Crystallography Open Database", "slab": {"atoms": 216, "thickness_A": 25.2, "surface_cell": {"a": 10.13, "b": 13.13, "gamma": 90.0}}}, "ground_state": {"method": "r²SCAN", "program": "dft", "energy_above_hull_meV_per_atom": 0, "magnetic_order": "none"}, "notes_on_the_results": {"notes": ["Another cut of this face gives 0.38 J/m²."]}, "run_times": {"this_property": ["The learned potential PET-OMat, first guess at the structure, which DFT may not use (72 atoms): 10 s on 4 vCPUs (Intel Xeon).", "The learned potential PET-OMat, screening and relaxations of candidate slabs, 6 runs: from 7 s (at most 128 atoms) to 17 min (at most 200 atoms, 8 faces) on 16 vCPUs (AMD EPYC), summing to 30 min.", "r²SCAN relaxation in a fixed cell, 7 runs (cell with vacuum): from 51 s (72 atoms, 4 k-points, 8 steps) to 5.7 min (216 atoms, 4 k-points, 7 steps) on 16 vCPUs (Intel Xeon), summing to 23 min.", "r²SCAN single point, 13 runs: from 21 s (72 atoms, 18 k-points) to 4.2 min (216 atoms, 4 k-points, cell with vacuum) on 16 vCPUs (Intel Xeon), summing to 19 min.", "r²SCAN single point with band energies, 4 runs: from 22 s (72 atoms, 8 k-points, bands at 1 k-point) to 12 min (216 atoms, 4 k-points, bands at 12 k-points, cell with vacuum) on 16 vCPUs (Intel Xeon), summing to 25 min.", "HSE06 single point with band energies (72 atoms, 4 k-points, bands at 2 k-points): 86 s on 32 vCPUs (Intel Xeon).", "HSE06 single point, 3 runs (cell with vacuum): from 3.8 min (72 atoms, 4 k-points) to 6.0 min (144 atoms, 2 k-points) on 16 vCPUs (Intel Xeon), summing to 15 min.", "Together these used 31 vCPU-hours.", "These runs were for 4 cuts of its faces together."]}}